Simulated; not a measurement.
{"formula": "EuAgMo2O8", "space_group": "I-4", "property": "Bader charges", "method": {"name": "r²SCAN, with Bader's analysis of the density", "program": "our DFT code", "known_error": "In our tests on over 100 crystals, our DFT code's and VASP's mean charges of an element differed by 0.01 e in the median, and by about 0.3 e at most, in perchlorates, where our DFT code's match a calculation with all the electrons."}, "notes": ["A Bader charge is not an oxidation state: in a salt it's usually smaller, and in an alloy it also counts how the atoms share the space.", "Our own script averages the atoms' charges, and gives any maximum of the density on a bond between two like atoms of a non-metal or metalloid to those atoms.", "The remaining notes are on the crystal's structure and ground state.", "r²SCAN puts Eu's filled 4f levels too high, which narrows the gap of a compound of divalent Eu or closes it, and its volume can be 5% too small. It also binds trivalent Eu too weakly, by about 0.6 eV for each Eu atom beyond its usual error, in our test against measurement.", "Beside the open 4f shell of trivalent Ce, Eu or Yb, the gap in r²SCAN usually opens at the 4f levels, and was 4 to 8 times too narrow in our tests on five oxides.", "r²SCAN can choose the wrong magnetic order, or give one to a crystal that really has none."], "caution": "The crystal's structure or ground state is in some doubt; see the notes after the results.", "values": {"mean_charges_e": {"Ag": 0.86, "Eu": 2.18, "Mo": 2.75, "O": -1.07}, "mean_basin_volumes_Å3": {"Ag": 16.5, "Eu": 15.0, "Mo": 9.8, "O": 13.4}}, "structure": {"cell": {"a": 5.272, "c": 11.392}, "sites": [["Ag", "2a", 0, 0, 0], ["Eu", "2c", 0, 0.5, 0.25], ["Mo", "2b", 0, 0, 0.5], ["Mo", "2d", 0, 0.5, 0.75], ["O", "8g", 0.1449, 0.238, 0.4118], ["O", "8g", 0.1573, 0.7394, 0.8326]], "relaxed_in": "r²SCAN", "starting_structure": "a guess, made by putting other elements into another crystal's structure, and relaxing or resizing it with learned potentials"}, "ground_state": {"method": "r²SCAN", "program": "our DFT code", "energy_above_hull_meV_per_atom": 0, "magnetic_order": "ferromagnetic"}, "notes_on_the_results": {"notes": ["The remaining notes are on the crystal's structure and ground state.", "Its Eu has a moment of about 6 μB, which marks it as trivalent, or nearly so. The real trivalent ion has no moment in its ground state, since its orbital moment, which is left out here, cancels its spin. r²SCAN also puts its one empty majority-spin 4f level at or just above the Fermi level, which closes any real gap or makes it far too narrow."]}, "run_times": {"this_property": ["Our DFT code, r²SCAN single point with Bader charges (12 atoms, 8×8×8 k-mesh, spin-polarised): 31 s on 16 vCPUs (AMD EPYC)."]}}